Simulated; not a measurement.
{"formula": "CaTi4Se8", "space_group": "R-3m", "property": "orbital make-up of the electronic states", "method": {"name": "r²SCAN, with Löwdin's projections of the states", "program": "our DFT code", "known_error": "In our tests on 61 crystals, our DFT code and VASP agreed within 0.05 eV on a centre and 1 point on a share nine times in ten, but another choice of orbitals often changes a share by 10 to 60% of itself, and typically moves a centre by 0.1 eV, or by 0.3 for an early metal's d and 0.7 for a metal's p."}, "notes": ["Our DFT code projects the states on free atoms' orbitals, made orthogonal by Löwdin's method, and our own script averages over energy, so counts and shares are approximate.", "A shell's centre is the mean energy of the middle 80% of its filled states, over all its element's atoms, and its marks are the means around their 10% and 90% points. Its count includes its share of the bonds, so a formally empty shell has one too.", "Energies are from the Fermi level, and states are counted down to −17 eV. A shell may have gaps between its marks, so its centre is a mean and needn't be a level. Weight in a distant band can pull a mark far out, and the centre too.", "Densities of states are of both spins, and are converged to about 5%, except beside narrow peaks and in dips. Those at the Fermi level are averaged over about 0.1 eV, so beside a steep edge they take in its tail.", "The rest of the states lies in shells that aren't named, such as most elements' outer s, or in no orbital, as between the atoms. Most metals' empty p shells aren't projected on, so their neighbours' counts and shares take in part of that weight.", "The empty d shell of Ca is projected on for the shares, and not for the counts.", "The d shell of Ca is wide enough to take in part of the neighbours' states, so its weight at the Fermi level can be too high.", "These states are calculated without spin–orbit coupling, which would split Se 4p.", "The remaining notes are on the crystal's structure and ground state.", "Without a U, r²SCAN can turn an insulating sulfide or selenide with moments into a metal, as r²SCAN did GaV₄S₈ in our tests, though most such metals had no gap in HSE06 either."], "caution": "The crystal's structure or ground state is in some doubt; see the notes after the results.", "values": {"filled_shells": {"Ti 3d": {"electrons_per_atom": 2.7, "centre_eV": -3.02, "lower_mark_eV": null, "upper_mark_eV": -0.4}, "Se 4p": {"electrons_per_atom": 4.7, "centre_eV": -3.39, "lower_mark_eV": -5.0, "upper_mark_eV": -1.8}}, "states_at_the_fermi_level_per_eV_per_atom": 0.52, "mean_states_per_eV_per_atom_in_ranges_from_the_fermi_level": {"−1.5 to 0 eV": 0.21, "−0.3 to 0 eV": 0.3, "0 to 0.3 eV": 0.58, "0 to 1.5 eV": 0.96}, "shares_at_the_fermi_level_percent": {"Ti 3d": 84, "Se 4p": 12, "Ca 3d": 1, "the rest": 3}, "states_at_the_fermi_level_per_eV_per_atom_of_its_element": {"Ca 3d": 0.06, "Ti 3d": 1.42, "Se 4p": 0.098}}, "structure": {"cell": {"a": 7.239, "c": 20.913}, "sites": [["Ca", "3a", 0, 0, 0], ["Ti", "3b", 0, 0, 0.5], ["Ti", "9d", 0.5, 0, 0.5], ["Se", "6c", 0, 0, 0.238], ["Se", "18h", 0.1644, 0.8356, 0.5727]], "relaxed_in": "r²SCAN", "starting_structure": "a calculated one from the Alexandria database"}, "ground_state": {"method": "r²SCAN", "program": "our DFT code", "energy_above_hull_meV_per_atom": 11, "magnetic_order": "antiferromagnetic", "kind_of_order_is_decided_in_this_method": false}, "notes_on_the_results": {"notes": ["Part of Ti 3d lies far down, among the s bands, which pull its lower mark down to −7.0 eV, so that isn't given as a value.", "Within 1.5 eV of the Fermi level the density of states, per eV and atom and averaged over about 0.1 eV, is highest (1.52) at +0.75 eV. Within 1.5 eV of the Fermi level it is lowest (0.086) at −0.70 eV.", "The remaining notes are on the crystal's structure and ground state.", "The magnetic order is undecided, since the lowest states are too close to rank with confidence. DFT often gives a metal weak moments that the real one lacks, so this one's may not be real."]}, "run_times": {"this_property": ["Our DFT code, r²SCAN single point with density of states, 2 runs (26 atoms, 6×6×6 k-mesh, 11×11×11 k-mesh for the density of states, spin-polarised): 2.5 to 3.8 min each on 16 vCPUs (AMD EPYC).", "Of these, the runs added for the analysis of the shells (methods run: r²SCAN) used 61 vCPU-minutes.", "Of these, the runs added for the analysis of the Fermi level (methods run: r²SCAN) used 39 vCPU-minutes.", "A calculation may also rest on runs that weren't added for it."]}}